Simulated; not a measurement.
{"formula": "Ba2SmInSe5", "space_group": "Cmc2_1", "property": "relaxed structure and ground state", "method": {"name": "PBEsol", "program": "VASP 6.6.1", "in_general": "The crystal is relaxed with density functional theory in VASP, a plane-wave PAW code, using PBEsol, a GGA functional, with spin. DFT starts from a learned potential's guess (PET-MAD or PET-OMat) where that lies near the starting structure, and from the starting structure too where the guess goes far. A few collinear magnetic orders are tried wherever a moment survives, and the relaxation keeps the starting symmetry unless such an order lowers it. All this is at 0 K, for perfectly ordered crystals, without zero-point energy, spin–orbit coupling, a Hubbard U or long-range dispersion forces. VASP gives the energies, forces and stresses, and our own optimiser moves the atoms and the cell, with the stress corrected for the finite cutoff.", "caveats": ["Sm's empty 4f level may really lie below the conduction band, and narrow the gap.", "Holding 4f in the core can leave false steps in formation energy against La and Lu, which keep it in the valence. We haven't measured them in PBEsol. A frozen 4f shell overstates the lanthanides' contraction. In our r²SCAN tests against measured cells, insulators' volumes were typically 2% too large with Pr or Nd and 1 to 2% too small with Dy to Tm, against 0.5% too large with Y, La or Lu.", "Our PAW files hold the 4f electrons of Sm in the core, as those of a trivalent ion, so its 4f moments and levels are left out unless a method treats that shell by name."]}, "notes": ["Sm is calculated as trivalent, with its 4f electrons held in the core, so their moment and levels are left out.", "Holding 4f in the core can leave false steps in formation energy against La and Lu, which keep it in the valence. We haven't measured them in PBEsol. A frozen 4f shell overstates the lanthanides' contraction. In our r²SCAN tests against measured cells, insulators' volumes were typically 2% too large with Pr or Nd and 1 to 2% too small with Dy to Tm, against 0.5% too large with Y, La or Lu. Sm's empty 4f level may really lie below the conduction band, and narrow the gap."], "values": {"volume_Å3_per_atom": 29.3, "density_g_per_cm3": 5.89, "formation_energy_eV_per_atom": -1.642, "band_gap_eV": 1.01, "least_direct_gap_eV": 1.01, "magnetic_order_without_4f_moments": "none"}, "structure": {"cell": {"a": 4.276, "b": 18.716, "c": 13.181}, "sites": [["Ba", "4a", 0, 0.1167, 0], ["Ba", "4a", 0, 0.1313, 0.3683], ["Sm", "4a", 0, 0.211, 0.6662], ["In", "4a", 0, 0.4495, 0.2434], ["Se", "4a", 0, 0.0479, 0.628], ["Se", "4a", 0, 0.2908, 0.0218], ["Se", "4a", 0, 0.3142, 0.318], ["Se", "4a", 0, 0.3597, 0.682], ["Se", "4a", 0, 0.4944, 0.9183]], "relaxed_in": "PBEsol", "starting_structure": "a measured one from the Crystallography Open Database", "before_relaxation": {"space_group": "Cmc2_1", "cell": {"a": 4.287, "b": 18.805, "c": 13.25}, "sites": [["Ba", "4a", 0, 0.1162, 0], ["Ba", "4a", 0, 0.1312, 0.3675], ["Sm", "4a", 0, 0.2108, 0.6642], ["In", "4a", 0, 0.4486, 0.2447], ["Se", "4a", 0, 0.0481, 0.6324], ["Se", "4a", 0, 0.291, 0.0208], ["Se", "4a", 0, 0.3143, 0.3153], ["Se", "4a", 0, 0.3588, 0.6814], ["Se", "4a", 0, 0.4948, 0.9163]]}}, "measured": ["Measured at 153 K: a = 4.287 Å, b = 18.805 Å and c = 13.250 Å (Yin et al., Inorganic Chemistry, 2012; COD 4329520). The relaxed volume is 1.2% smaller. In the measured cell, the relaxed fractional coordinates put every atom within 0.07 Å of its measured place."], "notes_on_the_results": {"notes": ["Relaxed Ba₂SmInSe₅: space group Cmc2_1, 18 atoms in the primitive cell, 29.30 Å³ per atom, 5.89 g/cm³", "Neighbours: Ba1 and Ba2 have 8 Se at 3.24 to 3.76 Å. Sm has 6 Se at 2.79 to 3.09 Å [SmSe₆ octahedron, uneven bonds, angles 83 to 97°]. In has 4 Se (1 at 2.53, 2 at 2.62 and 1 at 2.72 Å) [InSe₄, with angles of 93, 103, 109 and 121°]. Se1 has 2 In at 2.62 Å (109° apart), 1 Sm at 3.09 Å and 2 Ba at 3.51 and 3.76 Å. Se2 has 2 Sm at 2.86 Å (97° apart) and 3 Ba (1 at 3.27 and 2 at 3.28 Å). Se3 has 1 In at 2.72 Å, 2 Sm at 2.97 Å and 3 Ba (2 at 3.46 and 1 at 3.49 Å). Se4 has 1 Sm at 2.79 Å and 4 Ba (2 at 3.24 and 2 at 3.26 Å). Se5 has 1 In at 2.53 Å and 4 Ba (2 at 3.25 and 2 at 3.31 Å). The shortest Sm–In distance is 3.82 Å.", "Formation energy: −1.642 eV per atom, from bcc Ba (space group Im-3m), rhombohedral Sm (space group R-3m), tetragonal In (space group I4/mmm) and trigonal Se (space group P3_121).", "Magnetism: no moments survive from a start with parallel spins. Sm's 4f moment is left out, since its 4f electrons are held in the core.", "Band gap (PBEsol): 1.01 eV, direct, at Γ."]}, "run_times": {"this_calculation": ["The learned potential PET-OMat, first guess at the structure, which DFT may not use (18 atoms): 9 s on 4 vCPUs (AMD EPYC).", "VASP, PBEsol single point, 2 runs (18 atoms): 81 s (10 k-points, spin-polarised, light settings) and 2.4 min (81 k-points) on 32 vCPUs (AMD EPYC).", "The learned potential PET-OMat, finite-difference Hessian to precondition DFT's relaxation (18 atoms): 13 s on 4 vCPUs (AMD EPYC).", "VASP, PBEsol relaxation (18 atoms, 10 k-points, 4 steps): 3.0 min on 32 vCPUs (AMD EPYC).", "VASP, PBEsol single point with band energies (18 atoms, 20 k-points, bands at 65 k-points): 6.6 min on 32 vCPUs (AMD EPYC).", "Together these used 7.1 vCPU-hours."]}}